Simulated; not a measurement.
{"formula": "LaHfTaO6", "space_group": "P-31c", "property": "Seebeck coefficient against doping and temperature", "of": {"carriers": "holes"}, "method": {"name": "Boltzmann equation at a constant relaxation time, on HSE06's bands with spin–orbit coupling", "program": "The DFT code and BoltzTraP2 26.3.1", "known_error": "In our only tests with gaps over 1 eV in r²SCAN, on three oxides and TiCoSb, whose gaps reach 2.2 eV, it fell short of all 14 measured coefficients, typically by a third. Our tests had bands that were fitted to HSE06's levels at fewer k-points. Our checks add no k-points between the lines that a note describes, so a value can occasionally be off by several times what they show, above all where many bands cross near an edge, as in a supercell."}, "notes": ["Each mass is that of one parabolic band with as many holes and the same conductivity or Seebeck coefficient.", "The values without an axis are for grains of all orientations side by side.", "While one sign of carrier conducts, the coefficient depends on how the relaxation time changes with energy, and not on its length. The second set of values has scattering in proportion to the density of states, which in doped crystals missed measurements by more, nearly always falling short, and sometimes had the wrong sign.", "Doping only moves the Fermi level in the static crystal's bands, which is crude at 10²¹ per cm³. Phonon drag and polarons are left out, and whether the crystal can be so doped or so heated isn't calculated.", "The remaining notes are on the crystal's structure and ground state.", "In a wide-gap oxide of Ti, V, Nb, Ta, Mo or W, the gap in r²SCAN is typically 0 to 15% below the measured edge of absorption, by our tests."], "caution": "Some of these results are doubtful; see the notes after them.", "values": {"net_doping_per_cm3": [1e+18, 1e+19, 1e+20, 1e+21], "seebeck_coefficient_microvolt_per_K": {"300 K": [700, 502, 306, 122], "600 K": [777, 579, 381, 188], "900 K": [825, 627, 429, 234]}, "seebeck_coefficient_with_scattering_by_density_of_states_microvolt_per_K": {"300 K": [646, 448, 254, 81], "600 K": [727, 528, 331, 138], "900 K": [775, 577, 378, 183]}, "seebeck_coefficient_by_axis_microvolt_per_K": {"a": {"300 K": [701, 503, 307, 122], "600 K": [780, 582, 384, 191], "900 K": [829, 631, 433, 238]}, "c": {"300 K": [699, 501, 305, 121], "600 K": [773, 575, 377, 183], "900 K": [820, 622, 423, 228]}}, "conductivity_over_relaxation_time_1e18_per_ohm_m_s": {"300 K": [0.013, 0.13, 1.3, 12], "600 K": [0.0092, 0.092, 0.91, 8.1], "900 K": [0.0065, 0.065, 0.65, 6.0]}, "conductivity_over_relaxation_time_by_axis_1e18_per_ohm_m_s": {"a": {"300 K": [0.011, 0.11, 1.1, 9.8], "600 K": [0.0079, 0.079, 0.78, 7.0], "900 K": [0.0057, 0.057, 0.57, 5.3]}, "c": {"300 K": [0.017, 0.17, 1.7, 15], "600 K": [0.012, 0.12, 1.2, 10], "900 K": [0.0082, 0.082, 0.81, 7.4]}}, "fermi_level_below_the_valence_band_top_eV": {"300 K": [-0.15, -0.09, -0.02, 0.06], "600 K": [-0.36, -0.24, -0.12, 0.02], "900 K": [-0.59, -0.41, -0.23, -0.05]}, "conductivity_mass_in_electron_masses": {"300 K": [2.2, 2.2, 2.2, 2.5], "600 K": [3.1, 3.1, 3.1, 3.5], "900 K": [4.3, 4.3, 4.4, 4.7]}, "seebeck_mass_in_electron_masses": {"300 K": [5.0, 5.0, 5.0, 4.6], "600 K": [4.5, 4.5, 4.5, 4.3], "900 K": [4.4, 4.4, 4.3, 4.3]}, "highest_power_factor_over_relaxation_time_1e10_W_per_m_K2_s": {"300 K": 19, "600 K": 29, "900 K": 33}, "doping_at_that_power_factor_per_cm3": {"300 K": 6e+20, "600 K": 1e+21, "900 K": 1e+21}, "seebeck_coefficient_at_that_power_factor_microvolt_per_K": {"300 K": 165, "600 K": 188, "900 K": 234}, "gap_of_these_bands_eV": 5.98}, "structure": {"cell": {"a": 5.393, "c": 10.236}, "sites": [["La", "2b", 0, 0, 0], ["Hf", "2c", "1/3", "2/3", 0.25], ["Ta", "2d", "2/3", "1/3", 0.25], ["O", "12i", 0.0122, 0.3745, 0.6424]], "relaxed_in": "r²SCAN", "starting_structure": "a calculated one from the Alexandria database"}, "ground_state": {"method": "r²SCAN", "program": "dft", "energy_above_hull_meV_per_atom": 49, "magnetic_order": "none"}, "notes_on_the_results": {"notes": ["HSE06's levels were calculated at every k-point. A rough fit to them, from r²SCAN's bands, served only to choose the first of those k-points.", "The bands have a gap of 5.98 eV, against a gap of 4.82 eV in r²SCAN with spin–orbit coupling. HSE06 places f bands only roughly, so these results would be unreliable if the narrow f bands of La lay near a band edge, which this calculation doesn't tell.", "Within 0.3 eV of their top, the valence bands have maxima at M (3 valleys), at Γ (one valley, 0.03 eV lower), at a point near k = (0.67, −0.33, 0.28) (2 valleys, 0.10 eV lower), at M (3 valleys, 0.15 eV lower) and further off at other points. Here k is in the reciprocal axes of the conventional cell. Valleys with a barrier of under 15 meV between them count as one. Where two bands cross, the interpolation can make the crossing look like a valley.", "The sums count the calculated bands' states within 1.2 eV of the band edges, with BoltzTraP2's limit on the Fermi function's argument (fd._FD_XMAX) set to 60. For the second set, our script finds the mean squared velocity at each energy in bins of 0.005 meV, on up to eight randomly shifted k-meshes.", "BoltzTraP2 interpolated the bands from 223 k-points that symmetry leaves distinct, and misses further points near the edges by about 1 meV. The crystal's lattice planes lie up to 10.2 Å apart, so each k-point near a band edge was put on a line of 16 across the zone, at right angles to those planes. As a check, the sums were repeated with lines of half as many, and with a Fourier series that is smoother from one line to the next, each time with other random shifts. That changes the given tables of Seebeck coefficients and conductivities by 3% or less, with a coefficient's size taken as at least 86 μV/K and at most 500.", "The highest power factor is sought among the dopings of 10¹⁷ to 10²¹ per cm³ that give the coefficient the carriers' own sign, and leave the Fermi level within 0.5 eV of the gap. At 600 and 900 K it is still rising at one of those limits."]}, "run_times": {"this_property": ["r²SCAN+SOC single point with band energies, 4 runs (18 atoms, 48 k-points): from 9 s (bands at 6 k-points) to 25 s (bands at 45 k-points) on 16 vCPUs (AMD EPYC), summing to 67 s.", "Gaussian-process model of a hybrid's correction to the bands, 4 runs: 1 to 2 s each on 4 vCPUs (AMD EPYC), summing to 7 s.", "HSE06+SOC single point with band energies, 4 runs (18 atoms, 18 k-points, light settings): from 79 s (bands at 9 k-points) to 2.3 min (bands at 12 k-points) on 32 vCPUs, summing to 7.7 min.", "HSE06+SOC single point with band energies, 5 runs (18 atoms, 18 k-points, light settings): from 3.6 min (bands at 47 k-points) to 18 min (bands at 57 k-points) on 32 vCPUs (Intel Xeon), summing to 45 min.", "BoltzTraP2, band interpolation and Boltzmann transport, 3 runs (18 atoms, 20 bands): from 28 s to 30 s (both of those: 223 irreducible k-points) on 4 vCPUs (Intel Xeon), summing to 86 s.", "BoltzTraP2, band interpolation and search for valleys (18 atoms, 20 bands, 83 irreducible k-points): 2 s on 4 vCPUs (Intel Xeon).", "Together these used 28 vCPU-hours."]}}